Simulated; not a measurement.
{"formula": "Al4Sb3As", "space_group": "P-43m", "property": "large polarons", "method": {"name": "r²SCAN+rVV10, by Fröhlich's model and Feynman's solution of it, from the band masses, the Born charges and the vibrations at Γ, with the response to a field in r²SCAN", "program": "dft", "known_error": "In our tests on six simple semiconductors and halides, the electrons' coupling lay within 20% of the value that follows from measurements in five (listed by Devreese, arXiv:cond-mat/0004497) and was half of it in CuCl (whose measured phonon we took from memory), and holes, edges of d or f bands and compounds of Pb, Bi or Po weren't tested."}, "notes": ["Spin–orbit coupling is left out. Where the edge is made of the p, d or f levels of Sb or As, it can change a mass severalfold, and the other values change with the mass.", "Masses are in electron masses, at the polar phonons' energy from each band edge, and α is the Fröhlich coupling. The model leaves out short-range forces, which can trap a carrier whatever its α.", "The remaining notes are on the crystal's structure and ground state.", "Without spin–orbit coupling, a narrow gap in r²SCAN+rVV10 of a compound of Sb, Te, Hg or Tl can be too wide as well as too narrow.", "With spin–orbit coupling a gap in r²SCAN+rVV10 is usually too narrow, so it needn't be nearer the real one than the gap without."], "caution": "Some of these results are doubtful; see the notes after them.", "structure": {"cell": {"a": 6.035}, "sites": [["Al", "4e", 0.2402, 0.2402, 0.2402], ["Sb", "3c", 0, 0.5, 0.5], ["As", "1a", 0, 0, 0]], "relaxed_in": "r²SCAN+rVV10", "starting_structure": "an ordered model of a disordered alloy, made by putting other elements into a structure from the Materials Project or the Crystallography Open Database and relaxing it with the learned potential PET-OMat"}, "values": {"electron_frohlich_coupling": 0.105, "electron_polaron_binding_meV": 4.5, "electron_polaron_mass_m_e": 0.19, "hole_frohlich_coupling": 0.163, "hole_polaron_binding_meV": 7.0, "hole_polaron_mass_m_e": 0.44, "mean_longitudinal_polar_phonon_meV": 43}, "ground_state": {"method": "r²SCAN+rVV10", "program": "dft", "energy_above_hull_meV_per_atom": 25, "magnetic_order": "none"}, "notes_on_the_results": {"notes": ["ε∞ is 9.79 and ε₀ is 11.3, and 1/ε∞ − 1/ε₀, as a mean over directions, is 0.0136. The longitudinal polar modes that screen most lie at about 43 meV.", "Electrons, at R: the conductivity mass is 0.19, and α uses ⟨√m⟩² = 0.19. Summed over the polar modes, α is 0.10, and with a mean phonon of 43 meV the length √(ħ/2mω) is 21.7 Å. The polaron is bound by 4.5 meV, and its mass is 0.19. Another valley at Γ, 0.13 eV further from the gap, is left out.", "Holes, at Γ: the conductivity mass is 0.43, and α uses ⟨√m⟩² = 0.45, over 3 bands. Summed over the polar modes, α is 0.16, and with a mean phonon of 43 meV the length √(ħ/2mω) is 14.0 Å. The polaron is bound by 7.0 meV, and its mass is 0.44. With the band's anisotropy, the coupling is taken to add to the polaron's mass as α = 0.18 would in a round band. By direction and band, the masses run from about 0.085 to 2.2 or more, so one mass stands for them only roughly.", "With so narrow a calculated gap, ε∞ and a light band's mass can be far off, and the polarons' values with them."]}, "run_times": {"this_property": ["r²SCAN+rVV10 finite-difference Γ-point phonons with their ground state (8 atoms, 5×5×5 k-mesh): 23 s on 16 vCPUs (AMD EPYC).", "r²SCAN DFPT permittivity and Born charges with their ground state (8 atoms, 5×5×5 k-mesh, 5×5×5 k-mesh for the density and further k-points of its own for the field's response): 13 s on 16 vCPUs (AMD EPYC).", "r²SCAN+rVV10 single point with band energies, 4 runs (8 atoms, 54 k-points): from 4 s (bands at 2 k-points) to 9 s (bands at 49 k-points) on 4 vCPUs (AMD EPYC), summing to 26 s.", "Together these used 11 vCPU-minutes."]}}